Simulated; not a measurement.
{"formula": "AgNbTeO6", "space_group": "P-31c", "property": "infrared spectrum", "method": {"name": "r²SCAN, from the harmonic vibrations at Γ and the Born charges", "program": "dft", "known_error": "In our tests of r²SCAN on 200 measured infrared and Raman lines of 41 crystals, half of the frequencies were within 1.6% and nine in ten within 7%, soft ones worst, but no intensity was compared with a measurement."}, "notes": ["By symmetry, the optical modes are 3A1g + 8Eg, seen in Raman spectra alone; 5A2u + 9Eu, seen in infrared spectra alone; and 4A1u + 5A2g, seen in neither.", "Only a few kinds of bond are examined in naming a mode's motion, so it may also stretch others.", "The lines are at their harmonic, transverse frequencies, and a negative one is imaginary. Stability away from Γ wasn't calculated. Intensities are areas, averaged over directions and for a mole of the formula as it's written. A relative one has the largest as 100, and is null where symmetry forbids the line. Brackets give the direction of the field that is absorbed. Only the main shares of the kinetic energy are given.", "The values leave out spin–orbit coupling.", "The remaining notes are on the crystal's structure and ground state.", "r²SCAN puts Cu's and Ag's filled d levels too high, so such a compound's gap is typically 0.8 to 1.5 eV too narrow, and can close."], "caution": "Some of these results are doubtful; see the notes after them.", "structure": {"cell": {"a": 5.298, "c": 10.131}, "sites": [["Ag", "2b", 0, 0, 0], ["Nb", "2c", "1/3", "2/3", 0.25], ["Te", "2d", "2/3", "1/3", 0.25], ["O", "12i", 0.0096, 0.3876, 0.6441]], "relaxed_in": "r²SCAN", "starting_structure": "a calculated one from the Alexandria database"}, "values": {"infrared_active_lines": 14, "strongest_line_cm-1": 433, "its_intensity_km_per_mol": 2930, "total_intensity_km_per_mol": 8141, "highest_polar_longitudinal_frequency_cm-1": 698, "lines": [{"frequency_cm-1": -17, "symmetry": "A2u (∥ c)", "relative_intensity": 2, "raman_active": false, "kinetic_energy": "Te 42%, Nb 37%"}, {"frequency_cm-1": 31, "symmetry": "Eg", "relative_intensity": null, "raman_active": true, "kinetic_energy": "Te 40%, O 31%, Nb 29%"}, {"frequency_cm-1": 45, "symmetry": "A2g", "relative_intensity": null, "raman_active": false, "kinetic_energy": "Nb 62%, Te 34%"}, {"frequency_cm-1": 68, "symmetry": "Eu (⊥ c)", "relative_intensity": 0, "raman_active": false, "kinetic_energy": "Ag 99%"}, {"frequency_cm-1": 78, "symmetry": "A2g", "relative_intensity": null, "raman_active": false, "kinetic_energy": "Te 44%, O 31%, Nb 25%"}, {"frequency_cm-1": 82, "symmetry": "Eu (⊥ c)", "relative_intensity": 2, "raman_active": false, "kinetic_energy": "Ag 75%"}, {"frequency_cm-1": 92, "symmetry": "A2u (∥ c)", "relative_intensity": 0, "raman_active": false, "kinetic_energy": "Ag 61%, Nb 30%"}, {"frequency_cm-1": 92, "symmetry": "A1u", "relative_intensity": null, "raman_active": false, "kinetic_energy": "Ag 100%"}, {"frequency_cm-1": 178, "symmetry": "Eu (⊥ c)", "relative_intensity": 0, "raman_active": false, "kinetic_energy": "O 99%"}, {"frequency_cm-1": 196, "symmetry": "Eg", "relative_intensity": null, "raman_active": true, "kinetic_energy": "O 98%"}, {"frequency_cm-1": 234, "symmetry": "A2u (∥ c)", "relative_intensity": 0, "raman_active": false, "kinetic_energy": "O 90%"}, {"frequency_cm-1": 247, "symmetry": "A2g", "relative_intensity": null, "raman_active": false, "kinetic_energy": "O 94%"}, {"frequency_cm-1": 275, "symmetry": "A1u", "relative_intensity": null, "raman_active": false, "kinetic_energy": "O 100%"}, {"frequency_cm-1": 288, "symmetry": "A1g", "relative_intensity": null, "raman_active": true, "kinetic_energy": "O 100%"}, {"frequency_cm-1": 291, "symmetry": "Eu (⊥ c)", "relative_intensity": 63, "raman_active": false, "kinetic_energy": "O 50%, Nb 48%"}, {"frequency_cm-1": 294, "symmetry": "Eg", "relative_intensity": null, "raman_active": true, "kinetic_energy": "Nb 52%, O 44%"}, {"frequency_cm-1": 323, "symmetry": "Eu (⊥ c)", "relative_intensity": 21, "raman_active": false, "kinetic_energy": "Te 44%, O 42%"}, {"frequency_cm-1": 327, "symmetry": "Eg", "relative_intensity": null, "raman_active": true, "kinetic_energy": "O 48%, Te 42%"}, {"frequency_cm-1": 433, "symmetry": "Eu (⊥ c)", "relative_intensity": 100, "raman_active": false, "kinetic_energy": "O 94%", "motion": "stretches Nb–O"}, {"frequency_cm-1": 438, "symmetry": "Eg", "relative_intensity": null, "raman_active": true, "kinetic_energy": "O 95%", "motion": "stretches Nb–O"}, {"frequency_cm-1": 499, "symmetry": "Eg", "relative_intensity": null, "raman_active": true, "kinetic_energy": "O 97%", "motion": "stretches Nb–O"}, {"frequency_cm-1": 509, "symmetry": "Eu (⊥ c)", "relative_intensity": 40, "raman_active": false, "kinetic_energy": "O 97%", "motion": "stretches Nb–O"}, {"frequency_cm-1": 544, "symmetry": "A2u (∥ c)", "relative_intensity": 12, "raman_active": false, "kinetic_energy": "O 92%", "motion": "stretches Nb–O"}, {"frequency_cm-1": 547, "symmetry": "Eg", "relative_intensity": null, "raman_active": true, "kinetic_energy": "O 95%", "motion": "stretches Te–O"}, {"frequency_cm-1": 549, "symmetry": "A2g", "relative_intensity": null, "raman_active": false, "kinetic_energy": "O 97%", "motion": "stretches Te–O and Nb–O"}, {"frequency_cm-1": 551, "symmetry": "Eu (⊥ c)", "relative_intensity": 15, "raman_active": false, "kinetic_energy": "O 96%", "motion": "stretches Te–O"}, {"frequency_cm-1": 577, "symmetry": "A2u (∥ c)", "relative_intensity": 18, "raman_active": false, "kinetic_energy": "O 77%, Te 18%", "motion": "stretches Te–O"}, {"frequency_cm-1": 635, "symmetry": "A1u", "relative_intensity": null, "raman_active": false, "kinetic_energy": "O 100%", "motion": "stretches Te–O"}, {"frequency_cm-1": 639, "symmetry": "A1g", "relative_intensity": null, "raman_active": true, "kinetic_energy": "O 100%", "motion": "stretches Te–O"}, {"frequency_cm-1": 651, "symmetry": "Eg", "relative_intensity": null, "raman_active": true, "kinetic_energy": "O 92%", "motion": "stretches Te–O"}, {"frequency_cm-1": 652, "symmetry": "A2g", "relative_intensity": null, "raman_active": false, "kinetic_energy": "O 74%, Te 15%"}, {"frequency_cm-1": 656, "symmetry": "Eu (⊥ c)", "relative_intensity": 4, "raman_active": false, "kinetic_energy": "O 92%", "motion": "stretches Te–O"}, {"frequency_cm-1": 709, "symmetry": "A1g", "relative_intensity": null, "raman_active": true, "kinetic_energy": "O 100%", "motion": "stretches Nb–O"}, {"frequency_cm-1": 712, "symmetry": "A1u", "relative_intensity": null, "raman_active": false, "kinetic_energy": "O 100%", "motion": "stretches Nb–O"}]}, "ground_state": {"method": "r²SCAN", "program": "dft", "energy_above_hull_meV_per_atom": 37, "magnetic_order": "none"}, "notes_on_the_results": {"notes": ["The Born charges, as means over directions and each element's atoms, are 1.45 for Ag, 6.01 for Nb, 5.07 for Te and −2.09 for O. A line's dipole needn't follow from the mean Born charges, since their principal values run from 3.79 to 7.13 for Nb, from 2.61 to 6.29 for Te and from −3.66 to −0.99 for O.", "The lowest vibration at Γ, at 17i cm⁻¹, is too near zero to tell whether the crystal would distort."]}, "run_times": {"this_property": ["r²SCAN DFPT Γ-point phonons, permittivity and Born charges with their ground state (18 atoms, 108 k-points, further k-points of its own for the field's response): 86 s on 16 vCPUs (AMD EPYC).", "r²SCAN DFPT Γ-point phonons with their ground state (18 atoms, 500 k-points): 2.7 min on 16 vCPUs (AMD EPYC).", "Together these used 66 vCPU-minutes."]}}